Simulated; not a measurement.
{"title": "First ligand exchange, on β-Si₃N₄(0001) with 6.0 NH₂ and 6.0 NH per nm²: BCl₃ binds at N–H and loses Cl as HCl", "sort": "first ligand exchange", "process": "Steps of this sort occur in a precursor's half-cycle of atomic layer deposition. These molecules and this surface are one of many combinations that were calculated for comparison, and need not be a working process.", "equation": "N–H* + BCl₃ → N–BCl₂* + HCl", "notation": "A star marks what is bound to the surface.", "surface": "β-Si₃N₄(0001) with 6.0 NH₂ and 6.0 NH per nm²", "molecules": ["BCl₃, boron trichloride", "HCl, hydrogen chloride"], "series": [{"series": "on several surfaces: BCl₃ binds at X–H and loses Cl as HCl", "what_changes": "the surface", "here": "β-Si₃N₄(0001) with 6.0 NH₂ and 6.0 NH per nm²"}, {"series": "on β-Si₃N₄(0001) with 6.0 NH₂ and 6.0 NH per nm²: MCl₃ binds at N–H and loses Cl as HCl", "what_changes": "the central atom M", "here": "B"}, {"series": "on β-Si₃N₄(0001) with 6.0 NH₂ and 6.0 NH per nm²: BL₃ binds at N–H and loses L as HL", "what_changes": "the ligand L", "here": "Cl"}, {"series": "on β-Si₃N₄(0001) with 6.0 NH₂ and 6.0 NH per nm²: BCl₃ loses one Cl after another, the first as it arrives from the gas", "what_changes": "the number of ligands already lost", "here": 0}], "method": {"slab": "The slab was cut from the bulk crystal, with five atomic planes. Its lowest layers are held at the bulk's places, and their cut bonds are capped with H. Its top was annealed with the learned potential PET-MAD-S 1.6, and r²SCAN+rVV10 then chose among several forms. The cell has r²SCAN+rVV10's own lattice constants. The crystal's own narrow channels run straight through the slab, to its held back. For this record DFT relaxed all but the 60 held atoms of the slab's 159 (Si₄₅N₆₉H₄₅), in a periodic cell of 13.16 by 13.16 Å at 120° (1.50 nm²) that is 25 Å high.", "dft": "Plane-wave PAW DFT in our DFT code, with a cutoff of 510 eV (around which the plane waves fade out), the Γ point alone, Gaussian smearing of 0.01 eV and a dipole correction. Each gas is one molecule in a box, at the same cutoff. Structures were converged on r²SCAN+rVV10's own forces, to 0.03 eV/Å unless a doubt says otherwise, by our optimiser, in which a learned potential only chooses the next point. Each energy is then a single point with a search for lower electronic states, magnetic ones included. The values in HSE06-D3(BJ), rev-vdW-DF2, RPBE and ωB97M-V are such single points on r²SCAN+rVV10's structures, and not those methods' own minima or saddles. RPBE has no dispersion term, so can put a state that dispersion binds, as it does a large adsorbed molecule, far too high.", "search": "Paths were searched with the potential PET-MAD (PET-MAD-S 1.6, learned from r²SCAN without spin), with D3(BJ) added. From 16 choices of reacting atoms it relaxed 201 poses with the bonds half made, tried to climb from 29 of them to saddles, and drove the bonds from 20 other starts, and found 44 paths, repeats included. The choices were of these sorts: at an NH₂ bonded to one Si, with that group's own hydrogen; at an NH₂ bonded to one Si, with the proton brought to an NH bonded to two Si; at an NH₂ bonded to one Si, with the proton brought to an NH₂ bonded to one Si; at an NH bonded to two Si, with that group's own hydrogen; at an NH bonded to two Si, with the proton brought to an NH₂ bonded to one Si; at an NH bonded to two Si, with the proton brought to an NH bonded to two Si. A second learned potential made 142 further searches for saddles and relaxed 200 poses of the adsorbed gas. 6 of the lowest paths were then tried in DFT. The record gives one that runs downhill from the gas if there is one, and otherwise the lowest, preferring those without side reactions. Each saddle has a negative curvature in DFT, and was followed down on both sides. A lower path, or another reaction altogether, may exist. Any barrier between the gas and the path's start wasn't searched for in DFT.", "clusters": "A value “on a cluster” is the slab's in ωB97M-V, plus the named method's less ωB97M-V's on H11BCl3N3Si3, which is cut from each structure around the reacting atoms, with H on its 8 cut bonds. A gas is its own cluster. Those runs are our DFT code's, all-electron and scalar-relativistic, with the functionals in x2c-TZVPPall with added diffuse functions, and with no counterpoise correction. CCSD(T) is on restricted Hartree–Fock orbitals, with a frozen core and frozen natural orbitals, in x2c-TZVPPall, and MP2 adds the step to x2c-QZVPPall with diffuse functions, without extrapolating. Whatever the cluster leaves out, such as most of a molecule's binding by dispersion, stays the hybrid's. As a test of the cut, the change from r²SCAN+rVV10 to ωB97M-V in the barrier differs by 0.07 eV between cluster and slab, or 8% of that value.", "zero_point_terms": "They are harmonic, from the vibrations of 12 atoms at and around the reacting bonds, with all the others held. Each is for r²SCAN+rVV10's own states, and needn't suit a method whose value is between others.", "warnings": "The optimiser's points go through the program's interface for dynamics, which can warn of a trajectory's energy whenever the search jumps to an unrelated structure. A real change of electronic state at a given structure shows against its single point, and is then listed as a doubt."}, "known_errors": ["This sort of step missed our check against measurements. Against 4 measured apparent activation energies, of silanes with silica's OH and of water with Al–CH₃, with zero-point terms added, r²SCAN+rVV10 was off by 0.27 eV on average (31% of their mean size), and too low in 2. On the same structures the error was 0.26 eV (30%) in HSE06-D3(BJ), 0.28 eV (33%) in rev-vdW-DF2, 0.48 eV (56%) in RPBE. Of 5 differences over 0.3 eV between those cases, r²SCAN+rVV10 had the right sign in 3, and was off by 0.45 eV (55%) on average. One reference was measured in supercritical CO₂, and one is our slope through two measured rates. No barrier of a metal precursor, or on a nitride, was checked. As a rough test of energies, one molecule's ligand exchanges in r²SCAN+rVV10 released this share of a whole cycle's measured heat, which includes the film's condensation: 72% for Al₂O₃.", "In 97 random steps of this kind, searched with one potential, a second search with twice the tries found a path more than 0.1 eV lower, or one with no barrier, in 16, where barriers averaged 0.9 eV. Three slower ones hadn't ended, and neither search can find a mechanism that wasn't among its routes.", "On our structures, mostly of non-metals, VASP's single points repeated 133 of r²SCAN+rVV10's barriers to 0.008 eV on average (1% of their mean size), and 159 reaction energies to 0.012 eV (1%). A finer k-mesh moved such values by under 0.01 eV on average (under 1%), and by 0.17 eV at most.", "Energies are electronic ones, extrapolated to no smearing, with no zero-point, thermal or entropy terms and no spin–orbit coupling. They hold for this slab and coverage, and the slab's size wasn't varied for this case."], "doubts": ["Some of these results are doubtful; see the notes after them."], "reacting_bonds": {"site_and_mechanism": "at an NH₂ bonded to one Si, with the proton brought to an NH bonded to two Si (as the search began, since a pair that it drew together doesn't meet on the path)", "bonds_to_form": ["B160–N134"], "bonds_to_break": ["N134–H137", "B160–Cl162"], "pairs_that_the_search_drew_together": ["H137–Cl162", "H137–N104"]}, "outcome": "Two saddles were found on the path.", "values": [{"quantity": "barrier", "definition": "The energy of saddle 2 less that of the path's start. It's the path's largest rise from a minimum to a later saddle.", "eV": {"r²SCAN+rVV10": 0.91, "CCSD(T) on a cluster": 1.08, "HSE06-D3(BJ)": 0.92, "rev-vdW-DF2": 0.85, "RPBE": 0.73, "ωB97M-V": 0.99}, "agreement": "The slab's 4 methods with dispersion span 0.14 eV, or 15% of r²SCAN+rVV10's value.", "zero_point_term_to_add_eV": {"r²SCAN+rVV10": -0.02}}, {"quantity": "saddle's energy from the gas", "definition": "The energy of saddle 2 less that of the reactants apart. It's negative where the saddle lies below the gas's level.", "eV": {"r²SCAN+rVV10": -0.76, "CCSD(T) on a cluster": -0.64, "HSE06-D3(BJ)": -0.9, "rev-vdW-DF2": -0.68, "RPBE": 0.15, "ωB97M-V": -0.74}, "agreement": "The slab's 4 methods with dispersion agree on the sign, and span 0.22 eV, or 29% of r²SCAN+rVV10's value. RPBE, without dispersion, has the opposite sign to r²SCAN+rVV10.", "zero_point_term_to_add_eV": {"r²SCAN+rVV10": 0.07}}, {"quantity": "reverse barrier", "definition": "The energy of saddle 2 less that of the path's end. It's the largest such rise on the way back from the path's end.", "eV": {"r²SCAN+rVV10": 0.18, "CCSD(T) on a cluster": 0.18, "rev-vdW-DF2": 0.2, "RPBE": 0.22, "ωB97M-V": 0.18}, "zero_point_term_to_add_eV": {"r²SCAN+rVV10": -0.01}}, {"quantity": "adsorption energy", "definition": "The energy of the path's start less that of the reactants apart. It's negative where the gas binds. In that state N134–B160 formed already, though none of the step's bonds has parted. Only places near the reacting sites were searched.", "eV": {"r²SCAN+rVV10": -1.67, "CCSD(T) on a cluster": -1.73, "HSE06-D3(BJ)": -1.82, "rev-vdW-DF2": -1.53, "RPBE": -0.58, "ωB97M-V": -1.73}, "agreement": "The slab's 4 methods with dispersion agree on the sign, and span 0.29 eV, or 17% of r²SCAN+rVV10's value. RPBE, without dispersion, has the same sign as r²SCAN+rVV10.", "zero_point_term_to_add_eV": {"r²SCAN+rVV10": 0.09}}, {"quantity": "reaction energy", "definition": "The energy of the products apart less that of the reactants apart. It's negative where the step releases energy. The surface after was relaxed from this path's end, and may not be in its lowest form.", "eV": {"r²SCAN+rVV10": -0.76, "CCSD(T) on a cluster": -0.84, "HSE06-D3(BJ)": -0.88, "rev-vdW-DF2": -0.74, "RPBE": -0.34, "ωB97M-V": -0.82}, "agreement": "The slab's 4 methods with dispersion agree on the sign, and span 0.14 eV, or 18% of r²SCAN+rVV10's value. RPBE, without dispersion, has the same sign as r²SCAN+rVV10.", "zero_point_term_to_add_eV": {"r²SCAN+rVV10": -0.09}}, {"quantity": "reaction energy before anything leaves", "definition": "The energy of the path's end less that of the reactants apart. At the path's end the acid is a salt, with its proton on N104, 4.6 Å from the halide.", "eV": {"r²SCAN+rVV10": -0.95, "CCSD(T) on a cluster": -0.83, "HSE06-D3(BJ)": -1.09, "rev-vdW-DF2": -0.88, "RPBE": -0.07, "ωB97M-V": -0.92}, "agreement": "The slab's 4 methods with dispersion agree on the sign, and span 0.21 eV, or 22% of r²SCAN+rVV10's value. RPBE, without dispersion, has the same sign as r²SCAN+rVV10.", "zero_point_term_to_add_eV": {"r²SCAN+rVV10": 0.08}}, {"quantity": "desorption energy of what leaves", "definition": "The energy of the products apart less that of the path's end. It includes the surface's relaxation afterwards, and no barrier to it was searched for. At the path's end the acid is a salt, with its proton on N104, 4.6 Å from the halide.", "eV": {"CCSD(T) on a cluster": -0.02, "HSE06-D3(BJ)": 0.21, "rev-vdW-DF2": 0.14, "RPBE": -0.28, "ωB97M-V": 0.1}, "zero_point_term_to_add_eV": {"r²SCAN+rVV10": -0.17}}], "rate_constants": {"about": "log₁₀ of rates in s⁻¹ over one saddle at one site, by harmonic transition-state theory. Each takes its method's energies, and r²SCAN+rVV10's quantum vibrations of the atoms that the zero-point terms cover, with those under 50 cm⁻¹ raised to that. The spread is that of the methods with dispersion. It isn't the whole error, since tunnelling, other paths, anharmonic motion and the other atoms' entropy are left out. None is given where a barrier is too low for the theory, or from a molecule that the method binds by under 3kT. They haven't been checked against measurements, and aren't rates of growth or etching.", "tables": [{"of": "From the path's start over saddle 2. The molecule can desorb instead, so this doesn't rank gases by how readily they react.", "rates": [{"celsius": 100, "log10_per_second": {"r²SCAN+rVV10": 0.9, "CCSD(T) on a cluster": -1.6, "HSE06-D3(BJ)": 0.6, "rev-vdW-DF2": 1.6, "RPBE": 3.2, "ωB97M-V": -0.3}, "spread_in_decades": 3.2}, {"celsius": 200, "log10_per_second": {"r²SCAN+rVV10": 3.4, "CCSD(T) on a cluster": 1.5, "HSE06-D3(BJ)": 3.2, "rev-vdW-DF2": 4.0, "RPBE": 5.3, "ωB97M-V": 2.5}, "spread_in_decades": 2.5}, {"celsius": 300, "log10_per_second": {"r²SCAN+rVV10": 5.1, "CCSD(T) on a cluster": 3.5, "HSE06-D3(BJ)": 5.0, "rev-vdW-DF2": 5.6, "RPBE": 6.7, "ωB97M-V": 4.4}, "spread_in_decades": 2.1}, {"celsius": 400, "log10_per_second": {"r²SCAN+rVV10": 6.3, "CCSD(T) on a cluster": 4.9, "HSE06-D3(BJ)": 6.2, "rev-vdW-DF2": 6.7, "RPBE": 7.6, "ωB97M-V": 5.6}, "spread_in_decades": 1.8}]}]}, "notes": ["A separate search over sites and conformers found no product of this equation alone that lies more than 0.05 eV below this path's.", "The first search's path had its top at -0.76 eV from the reactants apart in r²SCAN+rVV10, and a saddle at which none of the step's bonds was clearly changing. So the search was repeated from another seed. That gave a path whose saddles and end reach -0.76 eV, and whose last energy, with any further reactions, is -0.76 eV. It was less sound or not clearly better, so this record gives the first. The first's last energy is -0.76 eV."], "states": {"about": "All of these are r²SCAN+rVV10's, unless a key names another method. An atom's number is its place in the cell, and a bonded neighbour is any atom within about 1.3 times the sum of the covalent radii, which at a saddle can be a mere contact. Energies count from the surface before the step, with any arriving gas far away. An imaginary wavenumber is from DFT's curvature along a direction that the optimiser's model gave, so its size is a lower limit. Stiff vibrations are the harmonic ones above 1300 cm⁻¹, of the atoms around the reacting bonds alone. A slab's gap and edges are those of the whole thin slab at its k-points, surface states and underside included, so they aren't the material's own. Where a molecule has no bound empty level, its LUMO is a state of its box. The dipole is the whole cell's, and is positive where its positive end is on top.", "in_order": [{"state": "the surface before the step", "is": "a minimum", "lengths_Å": {"N134–H137": 1.01, "H137–N104": 3.8}, "stiff_vibrations_per_cm": [1537, 3419, 3521, 3624], "bonded_neighbours_Å": {"N104": "H128 1.02, Si68 1.71, Si91 1.71", "N134": "H140 1.01, H137 1.01, Si86 1.73", "H137": "N134 1.01"}, "bader_charges_e": {"N104": -2.03, "N134": -1.57, "H137": 0.36}, "gap_eV": {"r²SCAN+rVV10": 3.73, "HSE06-D3(BJ)": 4.21}, "band_edges_from_the_vacuum_eV": {"r²SCAN+rVV10": {"highest_filled": -4.25, "lowest_empty": -0.52}, "HSE06-D3(BJ)": {"highest_filled": -4.84, "lowest_empty": -0.63}}, "dipole_e_Å": 0.76}, {"state": "the arriving gas", "is": "a molecule of BCl₃", "lengths_Å": {"B160–Cl162": 1.74}, "bonded_neighbours_Å": {"B160": "Cl161 1.74, Cl162 1.74, Cl163 1.74", "Cl162": "B160 1.74"}, "bader_charges_e": {"B160": 2.12, "Cl162": -0.71}, "homo_lumo_gap_eV": {"r²SCAN+rVV10": 5.6, "HSE06-D3(BJ)": 6.52}}, {"state": "the path's start", "is": "a minimum", "energy_eV": -1.67, "lengths_Å": {"B160–N134": 1.57, "N134–H137": 1.04, "B160–Cl162": 1.86, "H137–Cl162": 2.65, "H137–N104": 1.85}, "stiff_vibrations_per_cm": [1591, 3077, 3323, 3379], "bonded_neighbours_Å": {"N104": "H128 1.02, Si68 1.72, Si91 1.72", "N134": "H140 1.03, H137 1.04, B160 1.57, Si86 1.83", "H137": "N134 1.04", "B160": "N134 1.57, Cl161 1.85, Cl163 1.86, Cl162 1.86", "Cl162": "B160 1.86"}, "bader_charges_e": {"N104": -2.02, "N134": -1.7, "H137": 0.47, "B160": 2.13, "Cl162": -0.74, "sum over the atoms from the gas": -0.08}, "gap_eV": {"r²SCAN+rVV10": 4.32, "HSE06-D3(BJ)": 4.91}, "dipole_e_Å": -0.3}, {"state": "saddle 1", "is": "a saddle", "energy_eV": -1.36, "lengths_Å": {"B160–N134": 1.52, "N134–H137": 1.38, "B160–Cl162": 1.89, "H137–Cl162": 2.88, "H137–N104": 1.23}, "angles_deg": {"H137–N134–B160": 118, "Cl162–B160–N134": 109}, "imaginary_wavenumber_per_cm": 844, "stiff_vibrations_per_cm": [1562, 1677, 3102, 3417], "bonded_neighbours_Å": {"N104": "H128 1.04, H137 1.23, Si68 1.78, Si91 1.78", "N134": "H140 1.02, B160 1.52, Si86 1.76", "H137": "N104 1.23", "B160": "N134 1.52, Cl161 1.86, Cl162 1.89, Cl163 1.89", "Cl162": "B160 1.89"}, "bader_charges_e": {"N104": -1.91, "N134": -1.85, "H137": 0.51, "B160": 2.13, "Cl162": -0.74}, "gap_eV": {"r²SCAN+rVV10": 4.48, "HSE06-D3(BJ)": 5.07}, "dipole_e_Å": -0.53}, {"state": "intermediate 1", "is": "a minimum", "energy_eV": -1.41, "lengths_Å": {"B160–N134": 1.49, "N134–H137": 1.67, "B160–Cl162": 1.9, "H137–Cl162": 2.97, "H137–N104": 1.08}}, {"state": "saddle 2", "is": "a saddle", "energy_eV": -0.76, "lengths_Å": {"B160–N134": 1.41, "N134–H137": 1.92, "B160–Cl162": 3.83, "H137–Cl162": 3.53, "H137–N104": 1.03}, "angles_deg": {"H137–N134–B160": 120, "Cl162–B160–N134": 93}, "imaginary_wavenumber_per_cm": 37, "stiff_vibrations_per_cm": [1360, 1604, 2868, 3209, 3481], "bonded_neighbours_Å": {"N104": "H137 1.03, H128 1.05, Si68 1.81, Si91 1.84", "N134": "H140 1.02, B160 1.41, Si86 1.76", "H137": "N104 1.03", "B160": "N134 1.41, Cl163 1.76, Cl161 1.77", "Cl162": "none"}, "bader_charges_e": {"N104": -1.8, "N134": -1.95, "H137": 0.46, "B160": 2.19, "Cl162": -0.82}, "gap_eV": {"r²SCAN+rVV10": 3.89, "HSE06-D3(BJ)": 4.39}, "dipole_e_Å": -0.94}, {"state": "the path's end", "is": "a minimum", "energy_eV": -0.95, "lengths_Å": {"B160–N134": 1.4, "N134–H137": 1.95, "B160–Cl162": 5.17, "H137–Cl162": 4.56, "H137–N104": 1.03}, "stiff_vibrations_per_cm": [1377, 1616, 2775, 3282, 3491], "bonded_neighbours_Å": {"N104": "H137 1.03, H128 1.06, Si68 1.81, Si91 1.84", "N134": "H140 1.02, B160 1.40, Si86 1.77", "H137": "N104 1.03", "B160": "N134 1.40, Cl163 1.76, Cl161 1.77", "Cl162": "none"}, "bader_charges_e": {"N104": -1.79, "N134": -1.95, "H137": 0.45, "B160": 2.19, "Cl162": -0.82}, "gap_eV": {"r²SCAN+rVV10": 3.84, "HSE06-D3(BJ)": 4.49}, "dipole_e_Å": -0.92}, {"state": "the surface after the step", "is": "a minimum", "lengths_Å": {"B160–N134": 1.38}, "stiff_vibrations_per_cm": [1323, 1452, 3141, 3324], "bonded_neighbours_Å": {"N104": "H128 1.02, Si68 1.72, Si91 1.72", "N134": "H140 1.03, B160 1.38, Si86 1.75", "B160": "N134 1.38, Cl161 1.78, Cl163 1.78"}, "bader_charges_e": {"N104": -2.02, "N134": -2.02, "B160": 2.17}, "gap_eV": {"r²SCAN+rVV10": 4.05, "HSE06-D3(BJ)": 4.58}, "band_edges_from_the_vacuum_eV": {"r²SCAN+rVV10": {"highest_filled": -4.92, "lowest_empty": -0.87}, "HSE06-D3(BJ)": {"highest_filled": -5.51, "lowest_empty": -0.94}}, "dipole_e_Å": 0.21}, {"state": "the leaving gas", "is": "a molecule of HCl", "lengths_Å": {"H137–Cl162": 1.28}, "stiff_vibrations_per_cm": [2970], "bonded_neighbours_Å": {"H137": "Cl162 1.28", "Cl162": "H137 1.28"}, "bader_charges_e": {"H137": 0.29, "Cl162": -0.29}, "homo_lumo_gap_eV": {"r²SCAN+rVV10": 7.77, "HSE06-D3(BJ)": 8.29}}]}, "structures": {"about": "Positions in Å of the reacting groups and the atoms that hold them, with the vacuum along +z. The slab is periodic in its plane, so two bonded atoms may be printed a cell apart. The minima and saddles are r²SCAN+rVV10's.", "the path's start": "Si68 2.68 7.39 11.54; Si86 1.54 9.86 12.97; Si91 1.13 5.15 13.02; N104 2.18 6.51 12.93; H128 2.98 6.37 13.56; N134 2.10 8.83 14.37; H137 1.76 7.88 14.11; H140 3.11 8.74 14.22; B160 1.94 9.03 15.92; Cl161 0.34 9.85 16.34; Cl162 2.03 7.33 16.69; Cl163 3.37 10.05 16.52", "saddle 1": "Si68 2.70 7.41 11.51; Si86 1.55 9.82 13.01; Si91 1.10 5.14 13.03; N104 2.19 6.56 12.99; H128 3.04 6.29 13.51; N134 2.11 8.75 14.29; H137 1.90 7.51 13.71; H140 3.12 8.70 14.14; B160 1.97 8.86 15.79; Cl161 0.38 9.68 16.30; Cl162 2.07 7.14 16.56; Cl163 3.43 9.86 16.47", "saddle 2": "Si68 2.70 7.42 11.51; Si86 1.55 9.85 13.01; Si91 1.06 5.07 13.03; N104 2.17 6.54 13.01; H128 3.02 6.26 13.56; N134 2.16 8.94 14.40; H137 1.73 7.23 13.64; H140 3.12 8.68 14.23; B160 1.97 9.17 15.78; Cl161 0.41 9.73 16.41; Cl162 2.21 5.44 16.64; Cl163 3.32 9.03 16.89", "the path's end": "Si68 2.70 7.42 11.51; Si86 1.56 9.86 13.01; Si91 1.07 5.05 13.02; N104 2.16 6.53 12.99; H128 3.00 6.25 13.57; N134 2.15 8.94 14.40; H137 1.69 7.23 13.58; H140 3.10 8.61 14.24; B160 1.85 8.94 15.77; Cl161 0.38 9.70 16.39; Cl162 2.21 3.86 16.61; Cl163 2.96 8.21 16.91"}, "notes_on_the_results": {"doubts": ["At saddle 2 none of the step's own bonds is clearly forming or breaking: each is either well beyond a bond's length or little changed by the unstable mode, in which Cl162 moves most. So it's either a very loose saddle or that of another motion on the way, such as a group's turning. Values that rest on it are this path's, and a better path may lie lower."]}, "run_times": ["search for the step's paths with the learned potential PET-MAD and D3(BJ), 2 runs (163 atoms): 6,408 to 12,394 s each on 16 vCPUs (AMD EPYC).", "first guesses at the step's saddles with the learned potential PET-MAD and D3(BJ), 2 runs (163 atoms): 494 to 1,054 s each on 16 vCPUs (AMD EPYC, Intel Xeon).", "searches for saddles and their ends with a learned potential, and not DFT, 6 runs (163 atoms): 13 to 397 s each on one shared H100.", "turning groups about their bonds, with no energies, 2 runs: 2 to 5 s each on 4 vCPUs (AMD EPYC, Intel Xeon).", "relaxations with a learned potential, and not DFT, 3 runs (161 to 163 atoms): 27 to 38 s each on one shared H100.", "checks of the proposed structures with the learned potential PET-MAD and D3(BJ), 3 runs (163 atoms): 43 to 414 s each on 8 vCPUs (AMD EPYC, Intel Xeon).", "r²SCAN+rVV10 relaxation in our DFT code, with the learned potential PET-MAD choosing the steps, 13 runs (159 to 163 atoms): 33 to 147 s each on 16 vCPUs (AMD EPYC, Intel Xeon).", "r²SCAN+rVV10 single point in our DFT code, with a search for lower electronic states, 23 runs (159 to 163 atoms): 46 to 115 s each on 16 vCPUs (AMD EPYC, Intel Xeon).", "r²SCAN+rVV10 relaxation of a molecule in our DFT code, with the learned potential PET-MAD choosing the steps, 3 runs (2 to 4 atoms): 14 to 26 s each on 8 vCPUs (AMD EPYC).", "r²SCAN+rVV10 single point of a molecule in our DFT code, with a search for lower electronic states, 3 runs (2 to 4 atoms): 14 to 23 s each on 8 vCPUs (AMD EPYC).", "r²SCAN+rVV10 search for saddles and their ends in our DFT code, with the learned potential PET-MAD choosing the steps, 2 runs (163 atoms): 1,341 to 1,504 s each on 16 vCPUs (AMD EPYC).", "search for the lowest product with the learned potential PET-MAD and D3(BJ) (163 atoms): 447 s on 16 vCPUs (Intel Xeon).", "rev-vdW-DF2 single point of a molecule in our DFT code, with a search for lower electronic states, 3 runs (2 to 4 atoms): 13 to 19 s each on 8 vCPUs (AMD EPYC).", "RPBE single point of a molecule in our DFT code, with a search for lower electronic states, 3 runs (2 to 4 atoms): 8 to 11 s each on 8 vCPUs (AMD EPYC, Intel Xeon).", "HSE06-D3(BJ) single point of a molecule in our DFT code, with a search for lower electronic states, 3 runs (2 to 4 atoms): 13 to 17 s each on 8 vCPUs (AMD EPYC, Intel Xeon).", "ωB97M-V single point of a molecule in our DFT code, with a search for lower electronic states, 3 runs (2 to 4 atoms): 31 to 44 s each on 8 vCPUs (AMD EPYC).", "rev-vdW-DF2 single point in our DFT code, with a search for lower electronic states (159 atoms): 39 s on 16 vCPUs (AMD EPYC).", "RPBE single point in our DFT code, with a search for lower electronic states (159 atoms): 32 s on 16 vCPUs (Intel Xeon).", "HSE06-D3(BJ) single point in our DFT code, with a search for lower electronic states (159 atoms): 13 s on one H200.", "ωB97M-V single point in our DFT code, with a search for lower electronic states (159 atoms): 23 s on one H200.", "rev-vdW-DF2 single points on 5 structures in our DFT code, with a search for lower electronic states, 2 runs (163 atoms): 269 to 331 s each on 16 vCPUs (AMD EPYC, Intel Xeon).", "RPBE single points on 5 structures in our DFT code, with a search for lower electronic states, 2 runs (163 atoms): 156 to 176 s each on 16 vCPUs (AMD EPYC, Intel Xeon).", "HSE06-D3(BJ) single points on 5 structures in our DFT code, with a search for lower electronic states, 2 runs (163 atoms): 70 to 74 s each on one H200.", "ωB97M-V single points on 5 structures in our DFT code, with a search for lower electronic states, 2 runs (163 atoms): 128 to 151 s each on one H200.", "r²SCAN+rVV10 force constants by finite differences in our DFT code, 11 runs (159 to 163 atoms): 378 to 927 s each on 16 vCPUs (AMD EPYC, Intel Xeon).", "r²SCAN+rVV10 force constants by finite differences in our DFT code, 3 runs (2 to 4 atoms): 27 to 71 s each on 8 vCPUs (AMD EPYC, Intel Xeon).", "single points of a molecule or a capped cluster in HSE06-D3(BJ), ωB97M-V, r²SCAN+rVV10, in a triple-zeta basis, in our DFT code, 8 runs (2 to 21 atoms): 5 to 27 s each on 8 vCPUs (AMD EPYC).", "CCSD(T) of a molecule or a capped cluster in a triple-zeta basis, with MP2 in a quadruple-zeta one, in our DFT code, 2 runs (17 to 19 atoms): 73 to 118 s each on 16 vCPUs (AMD EPYC, Intel Xeon).", "CCSD(T) of a molecule or a capped cluster in a triple-zeta basis, with MP2 in a quadruple-zeta one, in our DFT code, 2 runs (2 to 4 atoms): 7 to 15 s each on 8 vCPUs (AMD EPYC).", "CCSD(T) of a molecule or a capped cluster in a triple-zeta basis, with MP2 in a quadruple-zeta one, in our DFT code, 4 runs (21 atoms): 52 to 131 s each on 32 vCPUs (AMD EPYC, Intel Xeon)."]}